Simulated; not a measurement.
{"material": "amorphous Fe₆₁B₂₉Cu₁₀", "nominal_atomic_percent": {"B": 29.0, "Cu": 10.0, "Fe": 61.0}, "how_its_cells_were_made": "The learned potential PET-OMat-S 1.0 cooled 4 melts of about 100 atoms (starting temperature 2400 to 2700 K) at 66 to 75 K/ps, with its pressure corrected to DFT's, to 45% of their starting temperature, and then to 300 K in a few ps. VASP, in r²SCAN at one k-point, with collinear spin from a ferromagnetic start, then relaxed each glass's atoms and volume at 0 K. So fast a quench leaves more disorder than a real glass has, and the composition may really crystallise or unmix.", "cell": "Number 4 of 4. One cell's values scatter about the glass's.", "atoms_in_the_cell": {"B": 30, "Cu": 10, "Fe": 62}, "structure": {"method": "A learned potential's quench, relaxed in r²SCAN by VASP.", "cubic_cell_side_angstrom": 10.032, "positions_angstrom": {"B": [[5.26, 4.0, 4.59], [1.4, 8.51, 2.64], [2.13, 4.95, 9.64], [6.62, 1.9, 2.2], [0.42, 1.39, 3.74], [4.34, 9.71, 3.23], [2.16, 4.93, 4.19], [7.8, 9.13, 2.76], [7.83, 5.94, 1.56], [7.52, 4.72, 7.85], [3.71, 9.39, 7.58], [0.5, 4.61, 3.55], [3.17, 7.65, 7.75], [9.93, 1.43, 0.6], [9.55, 0.91, 5.26], [1.11, 1.75, 2.01], [0.36, 5.09, 9.19], [9.93, 8.12, 7.96], [4.23, 3.63, 7.51], [5.15, 2.27, 8.17], [5.95, 9.82, 10.02], [1.12, 8.61, 0.84], [9.25, 1.87, 6.82], [3.09, 1.73, 5.16], [9.06, 7.96, 6.42], [7.47, 10.03, 9.19], [6.69, 5.21, 4.56], [7.8, 3.46, 9.17], [1.34, 7.01, 1.59], [6.33, 9.22, 5.88]], "Cu": [[8.16, 4.75, 5.88], [0.5, 9.23, 4.37], [4.12, 6.8, 2.38], [5.24, 3.2, 1.4], [4.81, 6.1, 4.65], [7.65, 7.97, 0.05], [1.05, 7.71, 6.12], [9.26, 6.74, 4.79], [6.03, 5.11, 2.59], [2.94, 2.56, 1.63]], "Fe": [[5.76, 4.75, 6.51], [7.05, 6.99, 5.83], [9.81, 9.88, 6.96], [4.49, 2.1, 3.61], [4.86, 0.78, 1.53], [2.88, 6.19, 5.99], [1.22, 2.19, 6.02], [9.35, 7.7, 2.09], [9.6, 9.52, 9.62], [9.84, 5.33, 1.4], [2.44, 0.55, 3.36], [3.46, 3.05, 9.4], [8.45, 4.99, 3.36], [8.11, 8.97, 4.83], [3.38, 3.84, 5.58], [9.34, 2.97, 4.87], [5.49, 8.25, 4.19], [3.17, 8.91, 1.53], [5.82, 8.66, 1.78], [3.98, 5.02, 0.66], [1.54, 6.34, 8.02], [8.26, 5.37, 9.66], [1.92, 0.6, 0.5], [3.95, 5.65, 8.28], [3.98, 0.6, 9.36], [7.69, 0.41, 1.18], [1.87, 8.97, 8.71], [4.93, 7.85, 6.67], [9.09, 6.26, 7.62], [7.18, 2.75, 7.33], [2.12, 9.94, 6.18], [4.38, 0.05, 5.44], [6.48, 6.53, 8.21], [3.34, 1.64, 7.27], [5.82, 4.19, 9.06], [7.68, 3.57, 1.25], [1.04, 1.51, 8.41], [1.31, 6.66, 3.64], [7.5, 0.96, 5.9], [7.26, 7.14, 3.17], [9.68, 3.03, 2.43], [6.99, 3.03, 4.0], [4.78, 8.24, 9.21], [2.81, 7.03, 0.04], [0.76, 3.28, 0.11], [0.76, 4.87, 5.73], [1.98, 4.99, 1.96], [5.81, 0.3, 7.73], [8.71, 1.63, 8.93], [5.91, 6.34, 0.51], [8.4, 1.08, 3.44], [0.02, 0.01, 2.09], [9.52, 3.76, 7.73], [0.12, 7.13, 9.75], [2.01, 3.94, 7.71], [6.23, 0.42, 3.73], [1.83, 2.93, 3.8], [5.3, 2.28, 5.9], [3.82, 4.37, 3.15], [7.59, 8.71, 7.61], [2.96, 8.33, 4.31], [6.4, 1.87, 9.75]]}}, "density": {"method": "The volume that VASP's r²SCAN gave after the learned potential's quench.", "known_error": "Against 31 measured amorphous metals it was 3% high on average, and its root-mean-square error in a change was 9%.", "g_per_cm3": 7.27}}